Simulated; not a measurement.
{"material": "amorphous Si₀.₉Y₀.₁O₁.₆₇N₀.₁₉ on 3C-SiC", "family": "amorphous insulators on silicon, germanium and other cubic channels", "design": {"channel": "3C-SiC", "host": "Si", "guest": "Y", "share": 0.1, "nitrogen": 0.1}, "what": "one cell of amorphous Si₀.₉Y₀.₁O₁.₆₇N₀.₁₉", "formula": "Y4N8O66Si36", "method": "Quenched from the melt with the learned potential PET-MAD, which also gave the vibrations, and relaxed with its cell in r²SCAN (our DFT code). The gap with vibrations is from one snapshot, so its difference from the gap at rest is noisy. A gap is at Γ. It passes over one filled level for every 20 anions, and up to as many empty ones that are spread over fewer than ten atoms. The optical permittivity is from r²SCAN in VASP.", "check_against_measurements": {"summary": "This method failed its check, against internal photoemission from one group on 12 channels and photoemission from seven groups on silicon. Between channels, a change in the insulator's conduction edge over the channel's valence edge was 0.68 eV off (root mean square), where 0.5 was allowed and predicting no change gives 0.70. A change of insulator was 0.69 eV off for electrons, against 0.64, and 0.87 for holes, against 0.92. Without silica, both were about twice as far off as predicting no change. Against internal photoemission, the conduction edges of insulators other than silica lay 0.5 eV too low on silicon, on average, and 0.5 eV too high on germanium. Barriers for holes were 0.7 eV too high on average, and Al₂O₃'s and HfO₂'s on silicon 0.9 to 2.3 eV too high. Nine of the alloy channels weren't compared, SiGe among them. The channel's gap, which the barrier for electrons subtracts, is unchecked, as are the density, the permittivity and the bonds.", "properties": {}}, "caveats": ["By our own rule, a cell is partly crystallised if its cations' strongest Bragg peak is over half a perfect crystal's. Glassy ones have 0.15 to 0.4 of it, and some lie between.", "The hybrid's gaps of these glasses can miss those of real films by about 2 eV either way. Silica's is 9.9 eV against a measured 8.9 (Afanas'ev and Stesmans, 2000)."], "quench_ps": 13.8, "partly_crystallised": false, "density_g_cm3": 2.552, "optical_permittivity_zz": 2.412, "gap_ev": {"r2scan": 4.658, "hse06": 5.74, "dielectric_dependent_pbe0": 8.154, "dielectric_dependent_pbe0_with_vibrations": 8.075}, "cations": {"Si": {"anions_around": 3.944, "median_bond_angstrom": 1.628}, "Y": {"anions_around": 5.75, "median_bond_angstrom": 2.28}}, "largest_force_left_ev_angstrom": 0.029, "structure_from_learned_potential": {"lattice_angstrom": [[11.793, 0.0, 0.0], [0.0, 11.793, 0.0], [0.0, 0.0, 11.793]], "sites_fractional": [["O", 0.453, 0.949, 0.348], ["O", 0.1632, 0.921, 0.6464], ["O", 0.7269, 0.4675, 0.6663], ["O", 0.6206, 0.6804, 0.3244], ["Si", 0.2006, 0.7235, 0.8304], ["Si", 0.8594, 0.7573, 0.536], ["Si", 0.6105, 0.4178, 0.6154], ["Si", 0.8438, 0.5061, 0.6067], ["O", 0.8515, 0.1766, 0.9584], ["O", 0.166, 0.6266, 0.9301], ["N", 0.0769, 0.7849, 0.0828], ["Si", 0.6742, 0.898, 0.1058], ["O", 0.1832, 0.6359, 0.4788], ["N", 0.0307, 0.3919, 0.9039], ["O", 0.1377, 0.331, 0.7424], ["Si", 0.8765, 0.9393, 0.8181], ["Si", 0.4202, 0.5274, 0.4969], ["O", 0.9947, 0.3144, 0.1182], ["O", 0.2473, 0.5181, 0.2877], ["Si", 0.7451, 0.7278, 0.2901], ["O", 0.2048, 0.0829, 0.372], ["Si", 0.0209, 0.1961, 0.185], ["O", 0.3271, 0.9558, 0.1794], ["Si", 0.8232, 0.1832, 0.8239], ["O", 0.5489, 0.9394, 0.1431], ["O", 0.3844, 0.4135, 0.4266], ["Si", 0.2056, 0.1187, 0.0207], ["O", 0.1495, 0.1566, 0.1445], ["O", 0.6256, 0.4284, 0.9176], ["O", 0.9272, 0.2394, 0.7532], ["O", 0.6039, 0.741, 0.7976], ["N", 0.9447, 0.9601, 0.9482], ["O", 0.85, 0.6426, 0.6092], ["Si", 0.032, 0.917, 0.6027], ["O", 0.6283, 0.3011, 0.543], ["O", 0.8288, 0.4303, 0.0095], ["N", 0.5147, 0.2251, 0.8923], ["O", 0.9919, 0.7967, 0.5505], ["O", 0.9374, 0.0938, 0.1406], ["Si", 0.095, 0.7839, 0.2312], ["Si", 0.8689, 0.0583, 0.0292], ["Si", 0.7062, 0.9516, 0.5213], ["O", 0.6903, 0.4522, 0.3007], ["Y", 0.4174, 0.3128, 0.0365], ["O", 0.7601, 0.9735, 0.3984], ["O", 0.1658, 0.6586, 0.7111], ["O", 0.6512, 0.5387, 0.0997], ["O", 0.4459, 0.7575, 0.2153], ["Si", 0.0814, 0.6508, 0.031], ["O", 0.8183, 0.7367, 0.4067], ["Si", 0.5997, 0.3246, 0.8333], ["Si", 0.1662, 0.3295, 0.8817], ["Y", 0.3222, 0.1267, 0.2478], ["O", 0.3659, 0.9794, 0.5601], ["O", 0.0157, 0.6797, 0.2764], ["O", 0.3432, 0.3193, 0.2221], ["O", 0.754, 0.6203, 0.9166], ["Si", 0.2556, 0.6374, 0.3591], ["Si", 0.6005, 0.4508, 0.1954], ["O", 0.1566, 0.1943, 0.9184], ["Si", 0.6019, 0.1686, 0.5622], ["Si", 0.9359, 0.5827, 0.219], ["O", 0.0252, 0.0039, 0.4893], ["Si", 0.0019, 0.3571, 0.763], ["O", 0.5492, 0.5144, 0.5401], ["O", 0.2757, 0.3828, 0.9373], ["O", 0.8152, 0.6438, 0.2065], ["Si", 0.2465, 0.6482, 0.6013], ["O", 0.6702, 0.8101, 0.0011], ["N", 0.0037, 0.549, 0.0888], ["O", 0.5349, 0.1452, 0.6799], ["Si", 0.7068, 0.7471, 0.8839], ["Si", 0.4898, 0.6521, 0.2923], ["O", 0.0662, 0.9097, 0.2803], ["O", 0.9481, 0.4512, 0.6789], ["Si", 0.7167, 0.5071, 0.9848], ["O", 0.1695, 0.988, 0.9995], ["N", 0.4755, 0.5165, 0.2374], ["O", 0.5367, 0.3824, 0.7248], ["O", 0.7205, 0.0943, 0.5636], ["Si", 0.1249, 0.9777, 0.3872], ["Si", 0.4403, 0.8955, 0.2173], ["Y", 0.8683, 0.1205, 0.4082], ["Si", 0.0735, 0.8947, 0.9749], ["Si", 0.4807, 0.9843, 0.4776], ["Si", 0.8089, 0.4084, 0.3545], ["O", 0.7472, 0.0078, 0.0657], ["O", 0.5161, 0.1201, 0.4644], ["O", 0.7164, 0.2619, 0.7939], ["O", 0.8115, 0.82, 0.8267], ["Si", 0.2643, 0.8895, 0.5596], ["O", 0.3356, 0.1468, 0.0504], ["N", 0.5737, 0.9095, 0.5521], ["Si", 0.9639, 0.4139, 0.0282], ["O", 0.8012, 0.2752, 0.3633], ["N", 0.397, 0.6427, 0.406], ["O", 0.0108, 0.1892, 0.3175], ["O", 0.5688, 0.3323, 0.1406], ["O", 0.3268, 0.766, 0.8283], ["Si", 0.3617, 0.4359, 0.2896], ["O", 0.8359, 0.4636, 0.4783], ["O", 0.7936, 0.0497, 0.7973], ["O", 0.2029, 0.8757, 0.4402], ["O", 0.7345, 0.8408, 0.2146], ["Y", 0.4722, 0.8342, 0.7293], ["O", 0.9157, 0.4633, 0.2807], ["O", 0.3404, 0.5486, 0.6084], ["Si", 0.5047, 0.1158, 0.8084], ["O", 0.4718, 0.9903, 0.829], ["O", 0.1037, 0.8195, 0.8628], ["O", 0.7892, 0.8633, 0.5895], ["O", 0.9623, 0.9537, 0.712], ["O", 0.2184, 0.7364, 0.2705], ["O", 0.3208, 0.7696, 0.5985]]}, "structure_after_r2scan": {"lattice_angstrom": [[11.973, -0.102, -0.008], [-0.102, 11.613, 0.169], [-0.008, 0.169, 11.862]], "sites_fractional": [["O", 0.4578, 0.9547, 0.3443], ["O", 0.1639, 0.9222, 0.6428], ["O", 0.7269, 0.465, 0.6673], ["O", 0.6266, 0.6797, 0.3283], ["Si", 0.1989, 0.7189, 0.8284], ["Si", 0.8571, 0.7622, 0.5368], ["Si", 0.6099, 0.4187, 0.6182], ["Si", 0.8405, 0.5109, 0.6076], ["O", 0.8606, 0.1768, 0.9539], ["O", 0.1583, 0.6219, 0.9289], ["N", 0.0802, 0.7829, 0.0809], ["Si", 0.6785, 0.8979, 0.1029], ["O", 0.1892, 0.6333, 0.4771], ["N", 0.0266, 0.3954, 0.9042], ["O", 0.1329, 0.3418, 0.7439], ["Si", 0.88, 0.9391, 0.8142], ["Si", 0.4203, 0.5271, 0.4999], ["O", 0.9891, 0.3099, 0.1179], ["O", 0.2554, 0.5199, 0.2876], ["Si", 0.7496, 0.7295, 0.2924], ["O", 0.2034, 0.0837, 0.3636], ["Si", 0.0199, 0.1882, 0.1811], ["O", 0.3377, 0.9576, 0.174], ["Si", 0.824, 0.1854, 0.8227], ["O", 0.5579, 0.9435, 0.1412], ["O", 0.385, 0.4123, 0.4304], ["Si", 0.203, 0.1232, 0.0208], ["O", 0.1489, 0.1588, 0.1435], ["O", 0.6206, 0.4246, 0.9231], ["O", 0.9228, 0.2479, 0.7489], ["O", 0.6027, 0.7461, 0.8009], ["N", 0.9504, 0.9576, 0.9413], ["O", 0.8401, 0.6484, 0.6142], ["Si", 0.0342, 0.9171, 0.6013], ["O", 0.6266, 0.3037, 0.5462], ["O", 0.8249, 0.4244, 0.007], ["N", 0.5091, 0.2218, 0.8936], ["O", 0.9893, 0.7962, 0.5534], ["O", 0.9457, 0.0818, 0.1321], ["Si", 0.0986, 0.7814, 0.229], ["Si", 0.8762, 0.0537, 0.0217], ["Si", 0.6983, 0.9513, 0.5232], ["O", 0.6913, 0.4418, 0.3029], ["Y", 0.4167, 0.3203, 0.033], ["O", 0.7472, 0.9771, 0.3989], ["O", 0.1658, 0.6559, 0.7087], ["O", 0.6562, 0.5339, 0.1032], ["O", 0.4548, 0.7597, 0.2171], ["Si", 0.0785, 0.6479, 0.0305], ["O", 0.8229, 0.7435, 0.4067], ["Si", 0.5988, 0.3215, 0.8371], ["Si", 0.1612, 0.3363, 0.8822], ["Y", 0.3247, 0.1266, 0.2448], ["O", 0.3625, 0.9846, 0.5497], ["O", 0.0215, 0.6726, 0.2747], ["O", 0.3452, 0.3214, 0.2229], ["O", 0.7499, 0.6182, 0.9161], ["Si", 0.2618, 0.6388, 0.3585], ["Si", 0.6012, 0.4457, 0.1998], ["O", 0.151, 0.1981, 0.9182], ["Si", 0.6016, 0.1683, 0.5647], ["Si", 0.9357, 0.5793, 0.2202], ["O", 0.0266, 0.0031, 0.485], ["Si", 0.9993, 0.3656, 0.7634], ["O", 0.5477, 0.5165, 0.5431], ["O", 0.2716, 0.3877, 0.9362], ["O", 0.8184, 0.6439, 0.2128], ["Si", 0.2473, 0.6462, 0.6009], ["O", 0.6712, 0.8064, 0.0032], ["N", 0.9967, 0.5463, 0.089], ["O", 0.5356, 0.1436, 0.6828], ["Si", 0.7056, 0.748, 0.8852], ["Si", 0.4967, 0.6528, 0.296], ["O", 0.0667, 0.9064, 0.2777], ["O", 0.9469, 0.4612, 0.6776], ["Si", 0.7147, 0.5026, 0.987], ["O", 0.1705, 0.9896, 0.0003], ["N", 0.4822, 0.5161, 0.2431], ["O", 0.5384, 0.3829, 0.7285], ["O", 0.7159, 0.0919, 0.5688], ["Si", 0.1224, 0.9774, 0.3825], ["Si", 0.4492, 0.8995, 0.2151], ["Y", 0.8682, 0.1142, 0.4151], ["Si", 0.0776, 0.8941, 0.9707], ["Si", 0.4801, 0.9853, 0.4753], ["Si", 0.8086, 0.4086, 0.3625], ["O", 0.7533, 0.0059, 0.0551], ["O", 0.5184, 0.1229, 0.466], ["O", 0.7144, 0.2607, 0.8022], ["O", 0.8114, 0.8195, 0.8267], ["Si", 0.2624, 0.8922, 0.5557], ["O", 0.331, 0.1547, 0.049], ["N", 0.5675, 0.9068, 0.5535], ["Si", 0.9581, 0.4111, 0.0271], ["O", 0.8069, 0.275, 0.3883], ["N", 0.401, 0.6445, 0.4066], ["O", 0.0039, 0.1755, 0.3122], ["O", 0.5628, 0.3285, 0.1449], ["O", 0.3256, 0.7559, 0.8275], ["Si", 0.366, 0.4359, 0.2928], ["O", 0.8326, 0.4777, 0.4779], ["O", 0.7987, 0.0504, 0.7948], ["O", 0.1985, 0.8751, 0.4395], ["O", 0.7395, 0.8429, 0.2128], ["Y", 0.4684, 0.8306, 0.731], ["O", 0.9141, 0.4575, 0.2838], ["O", 0.3411, 0.5475, 0.6101], ["Si", 0.4966, 0.1142, 0.809], ["O", 0.4575, 0.9872, 0.8272], ["O", 0.1096, 0.8206, 0.86], ["O", 0.7875, 0.8671, 0.5881], ["O", 0.964, 0.9547, 0.7075], ["O", 0.2215, 0.7391, 0.2695], ["O", 0.319, 0.7714, 0.5967]]}, "run_times": ["r²SCAN and HSE06 on the channel's crystal in our DFT code (8 atoms): 9 s on 16 vCPUs (AMD EPYC).", "melt, quench and vibrations of the glass with PET-MAD, 6 runs (114 atoms): 2,465 to 4,131 s each on 4 vCPUs (AMD EPYC).", "r²SCAN relaxation of the glass in our DFT code, 6 runs (114 atoms): 252 to 622 s each on 16 vCPUs (Intel Xeon).", "levels of the glass in our DFT code, once with HSE06 and twice with dielectric-dependent PBE0, 6 runs (114 atoms): 255 to 846 s each on 16 vCPUs (Intel Xeon).", "melt and quench of the insulator on the channel with PET-MAD, 10 runs (235 atoms): 722 to 1,293 s each on 16 vCPUs (AMD EPYC, Intel Xeon).", "r²SCAN relaxation of the stack in our DFT code, 10 runs (235 atoms): 107 to 227 s each on 16 vCPUs (Intel Xeon)."]}